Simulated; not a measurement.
{"formula": "Cs2PtSb2", "space_group": "Cmcm", "property": "infrared spectrum", "method": {"name": "r²SCAN+rVV10, from the harmonic vibrations at Γ and the Born charges, with the response to a field in r²SCAN", "program": "dft", "known_error": "In our tests of r²SCAN on 200 measured infrared and Raman lines of 41 crystals, half of the frequencies were within 1.6% and nine in ten within 7%, soft ones worst, but no intensity was compared with a measurement."}, "notes": ["By symmetry, the optical modes are 4Ag + 4B1g + B2g + 3B3g, seen in Raman spectra alone; 4B1u + 5B2u + 4B3u, seen in infrared spectra alone; and 2Au, seen in neither.", "Only a few kinds of bond are examined in naming a mode's motion, so it may also stretch others.", "The lines are at their harmonic, transverse frequencies. Stability away from Γ wasn't calculated. Intensities are areas, averaged over directions and for a mole of the formula as it's written. A relative one has the largest as 100, and is null where symmetry forbids the line. Brackets give the direction of the field that is absorbed. Only the main shares of the kinetic energy are given.", "The values leave out spin–orbit coupling.", "The remaining notes are on the crystal's structure and ground state.", "Without spin–orbit coupling, a narrow gap in r²SCAN+rVV10 of a compound of Sb, Te, Hg or Tl can be too wide as well as too narrow."], "caution": "Some of these results are doubtful; see the notes after them.", "structure": {"cell": {"a": 7.438, "b": 15.009, "c": 6.873}, "sites": [["Cs", "4c", 0, 0.1972, 0.25], ["Cs", "4c", 0, 0.6042, 0.25], ["Pt", "4a", 0, 0, 0], ["Sb", "8g", 0.1884, 0.9015, 0.25]], "relaxed_in": "r²SCAN+rVV10", "starting_structure": "a calculated one from the Materials Project"}, "values": {"infrared_active_lines": 13, "strongest_line_cm-1": 115, "its_intensity_km_per_mol": 49.1, "total_intensity_km_per_mol": 222, "highest_polar_longitudinal_frequency_cm-1": 216, "lines": [{"frequency_cm-1": 18, "symmetry": "Au", "relative_intensity": null, "raman_active": false, "kinetic_energy": "Pt 75%, Sb 25%"}, {"frequency_cm-1": 27, "symmetry": "B3u (∥ a)", "relative_intensity": 13, "raman_active": false, "kinetic_energy": "Pt 43%, Cs 31%, Sb 26%"}, {"frequency_cm-1": 32, "symmetry": "B1g", "relative_intensity": null, "raman_active": true, "kinetic_energy": "Cs 64%, Sb 36%"}, {"frequency_cm-1": 38, "symmetry": "B1u (∥ c)", "relative_intensity": 21, "raman_active": false, "kinetic_energy": "Cs 88%"}, {"frequency_cm-1": 41, "symmetry": "B3g", "relative_intensity": null, "raman_active": true, "kinetic_energy": "Cs 100%"}, {"frequency_cm-1": 42, "symmetry": "B1g", "relative_intensity": null, "raman_active": true, "kinetic_energy": "Sb 55%, Cs 45%"}, {"frequency_cm-1": 49, "symmetry": "Ag", "relative_intensity": null, "raman_active": true, "kinetic_energy": "Cs 96%"}, {"frequency_cm-1": 49, "symmetry": "B2u (∥ b)", "relative_intensity": 12, "raman_active": false, "kinetic_energy": "Cs 78%, Pt 21%"}, {"frequency_cm-1": 52, "symmetry": "B1u (∥ c)", "relative_intensity": 26, "raman_active": false, "kinetic_energy": "Pt 56%, Sb 26%, Cs 19%"}, {"frequency_cm-1": 55, "symmetry": "B3u (∥ a)", "relative_intensity": 49, "raman_active": false, "kinetic_energy": "Sb 51%, Cs 49%"}, {"frequency_cm-1": 58, "symmetry": "B3g", "relative_intensity": null, "raman_active": true, "kinetic_energy": "Cs 96%"}, {"frequency_cm-1": 66, "symmetry": "B2u (∥ b)", "relative_intensity": 25, "raman_active": false, "kinetic_energy": "Pt 48%, Sb 34%, Cs 17%"}, {"frequency_cm-1": 69, "symmetry": "B1u (∥ c)", "relative_intensity": 45, "raman_active": false, "kinetic_energy": "Cs 55%, Pt 44%"}, {"frequency_cm-1": 71, "symmetry": "B3u (∥ a)", "relative_intensity": 41, "raman_active": false, "kinetic_energy": "Cs 81%"}, {"frequency_cm-1": 72, "symmetry": "B1g", "relative_intensity": null, "raman_active": true, "kinetic_energy": "Cs 90%"}, {"frequency_cm-1": 72, "symmetry": "Ag", "relative_intensity": null, "raman_active": true, "kinetic_energy": "Cs 96%"}, {"frequency_cm-1": 86, "symmetry": "B2u (∥ b)", "relative_intensity": 64, "raman_active": false, "kinetic_energy": "Cs 66%, Pt 32%"}, {"frequency_cm-1": 104, "symmetry": "Ag", "relative_intensity": null, "raman_active": true, "kinetic_energy": "Sb 93%"}, {"frequency_cm-1": 113, "symmetry": "B2g", "relative_intensity": null, "raman_active": true, "kinetic_energy": "Sb 100%", "motion": "stretches Pt–Sb"}, {"frequency_cm-1": 115, "symmetry": "B3u (∥ a)", "relative_intensity": 100, "raman_active": false, "kinetic_energy": "Sb 74%, Pt 25%", "motion": "stretches Pt–Sb"}, {"frequency_cm-1": 118, "symmetry": "Au", "relative_intensity": null, "raman_active": false, "kinetic_energy": "Sb 75%, Pt 25%", "motion": "stretches Pt–Sb"}, {"frequency_cm-1": 128, "symmetry": "B3g", "relative_intensity": null, "raman_active": true, "kinetic_energy": "Sb 96%"}, {"frequency_cm-1": 132, "symmetry": "B1g", "relative_intensity": null, "raman_active": true, "kinetic_energy": "Sb 98%", "motion": "stretches Pt–Sb"}, {"frequency_cm-1": 138, "symmetry": "B2u (∥ b)", "relative_intensity": 4, "raman_active": false, "kinetic_energy": "Sb 61%, Pt 38%"}, {"frequency_cm-1": 178, "symmetry": "B1u (∥ c)", "relative_intensity": 3, "raman_active": false, "kinetic_energy": "Pt 64%, Sb 36%", "motion": "stretches Pt–Sb"}, {"frequency_cm-1": 209, "symmetry": "Ag", "relative_intensity": null, "raman_active": true, "kinetic_energy": "Sb 100%", "motion": "stretches Sb–Sb and Pt–Sb"}, {"frequency_cm-1": 214, "symmetry": "B2u (∥ b)", "relative_intensity": 49, "raman_active": false, "kinetic_energy": "Sb 68%, Pt 32%", "motion": "stretches Pt–Sb"}]}, "ground_state": {"method": "r²SCAN+rVV10", "program": "dft", "energy_above_hull_meV_per_atom": 0, "magnetic_order": "none"}, "notes_on_the_results": {"notes": ["The Born charges, as means over directions and each element's atoms, are 1.36 for Cs, −0.49 for Pt and −1.11 for Sb. A line's dipole needn't follow from the mean Born charges, since their principal values run from 0.77 to 1.81 for Cs, from −1.66 to 1.12 for Pt and from −2.50 to −0.30 for Sb.", "The lowest vibration at Γ, at 18 cm⁻¹, is too near zero to tell whether the crystal would distort."]}, "run_times": {"this_property": ["r²SCAN+rVV10 finite-difference Γ-point phonons with their ground state (10 atoms, 72 k-points): 67 s on 16 vCPUs (AMD EPYC).", "r²SCAN DFPT permittivity and Born charges with their ground state (10 atoms, 72 k-points, 252-point k-mesh for the density and further k-points of its own for the field's response): 3.1 min on 16 vCPUs (AMD EPYC).", "Together these used 68 vCPU-minutes."]}}